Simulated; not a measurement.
{"formula": "Ta5W4Ir", "space_group": "P4/mmm", "property": "optical response and colour of a metal", "method": {"name": "r²SCAN", "program": "dft", "known_error": "In our tests on 21 metals, its reflectance near 633 nm missed the measured one by 4 percentage points in the median, but by 19 to 28 in copper, TiN and AuAl₂, and in an earlier test by 38 in VN."}, "notes": ["The spectrum is that of independent particles, without local fields or spin–orbit coupling. The free electrons' damping isn't calculated, but taken as 0.1 eV. The transitions between bands are smeared by 0.1 eV, and their lifetimes, which would smooth peaks and dips, are left out.", "A reflectance is a flat surface's at normal incidence, and the colour is that of its mirror reflection in daylight. They and ε are means over polarisations. The film is free-standing and has that mean ε, and the sunlight is AM1.5G. The sphere is far smaller than the wavelength, and a value for a range is a mean over photon energy.", "The lowest plasmon is taken as the first energy at which ε₁ rises through zero with an ε₂ under 2, or under 5 if that zero is sharp."], "values": {"unscreened_plasma_energy_of_free_electrons_eV": 5.12, "least_unscreened_plasma_energy_over_polarisations_eV": 4.38, "polarisation_of_plasmon_and_onset": "across c", "lowest_plasmon_eV": null, "interband_onset_eV": null, "reflectance_percent": {"450 nm": 50, "550 nm": 55, "633 nm": 60, "650 nm": 61}, "permittivity_at_633_nm": {"ε1": -5.1, "ε2": 21}, "interband_ε2": {"0.5 eV": 103, "0.75 eV": 72, "1 eV": 56, "1.25 eV": 43, "1.5 eV": 27, "2 eV": 20, "3 eV": 17, "5 eV": 19}, "plasmonic_quality_−ε1/ε2_at_633_nm": 0.24, "colour_CIELAB": {"L*": 79, "a*": 1, "b*": 5, "C*": 5}, "sunlight_absorbed_by_an_opaque_piece_percent": 35, "daylight_through_a_10_nm_film_percent": 22, "width_of_hyperbolic_range_eV": 0.0, "absorption_of_a_small_sphere_in_water_um2_per_um3": {"400 to 700 nm": 14, "700 to 1350 nm": 3.8}, "mean_interband_ε2_from_800_to_2500_nm": 57}, "structure": {"cell": {"a": 3.23, "c": 15.999}, "sites": [["Ta", "1a", 0, 0, 0], ["Ta", "2g", 0, 0, 0.2023], ["Ta", "2g", 0, 0, 0.4007], ["W", "2h", 0.5, 0.5, 0.1007], ["W", "2h", 0.5, 0.5, 0.3034], ["Ir", "1d", 0.5, 0.5, 0.5]], "relaxed_in": "r²SCAN", "starting_structure": "a calculated one from the Alexandria database"}, "ground_state": {"method": "r²SCAN", "program": "dft", "energy_above_hull_meV_per_atom": 73, "magnetic_order": "none"}, "notes_on_the_results": {"notes": ["The free electrons' plasma energy is 5.12 eV (5.5 across c and 4.4 along c). The plasmon is given for light polarised across c, where the crystal conducts best. That polarisation's ε₁ first rises through zero at 2.76 eV, but with an ε₂ of 17 that is too damped to count as a plasmon. That polarisation has no plasmon up to 24 eV.", "Up to 8 eV, the mean ε₂ of the transitions between bands has a local peak of 19 at 5.0 eV. For light polarised across c, the ε₂ of the transitions between bands is already over 1 at 0.3 eV, the lowest energy that is looked at, so no onset is given.", "At 633 nm, depending on the polarisation, it reflects 59% across c and 61% along c, a contrast of 2 points.", "The absorption of a small sphere of it in water has no strong, clear peak between 0.5 and 5 eV. The sphere's plasmon needs ε₁ near −3.5 and a small ε₂.", "From 2.45 eV to 2.76 eV, ε₁ is negative for one polarisation and positive for another. But to count as hyperbolic it has to be larger in size than ε₂ in both, and no such range is 0.05 eV wide. Within that stretch it comes nearest at 2.51 eV, where ε is −1.2 + 19i across c and 1.1 + 16i along c."]}, "run_times": {"this_property": ["r²SCAN single point with independent-particle optics (10 atoms, 392 k-points, 171 bands, k·p interpolation between the k-points): 2.9 min on 4 vCPUs (AMD EPYC)."]}}